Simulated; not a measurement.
{"formula": "WOF3", "space_group": "P2_12_12_1", "property": "dielectric response", "method": {"name": "r²SCAN+U (U = 3 eV on W) finite displacements for the vibrations and the Born charges, by forces and Berry phases, and HSE06 perturbation theory for the electronic permittivity, at 0 K, in its magnetic order", "program": "dft", "known_error": "In our tests of this method on magnetic insulators in which HSE06 gave a value, most of them with a U, the electronic permittivity was typically 5% from the measured one (12 crystals, whose mean errors reached 10%), and the static one typically 7% (15, many measured at room temperature, whose mean errors reached 21%), but no tested crystal had a moment on a 4d or 5d metal."}, "notes": ["Perturbation theory here doesn't take r²SCAN with spin, so the electronic permittivity is HSE06's, on the same structure.", "The indices and the reflectance, at normal incidence, hold well below the gap and above the vibrations, and the polarisability is by Clausius and Mossotti's relation. A single permittivity is a mean over directions, and the single index and the reflectance follow from the mean electronic permittivity. The principal indices are listed lowest first, and the birefringence is their spread.", "Tensors have x along a and y in the plane of a and b, and a Born tensor is that of the atom at its site's listed position, with a row for each direction of the field. An element's sites are numbered in the structure's order.", "The listed frequencies are harmonic, at Γ and transverse, with each degenerate set given once. Stability away from Γ wasn't calculated.", "The static permittivity is for a cell that keeps its shape, so it leaves out any part from a piezoelectric strain.", "The values leave out spin–orbit coupling.", "The remaining notes are on the crystal's structure and ground state.", "The gap in r²SCAN+U may be too narrow, but a U on Mo or W can also open a gap in a crystal that is really a metal.", "The magnetic orders were compared without spin–orbit coupling, which is strong on W, and can change which is lowest.", "r²SCAN+U can choose the wrong magnetic order, or give one to a crystal that really has none.", "A U can give moments to a compound with one d electron that really has none, as it does the metal SrVO₃, and VO₂, whose ions really pair."], "caution": "Some of these results are doubtful; see the notes after them.", "values": {"static_permittivity": 8.8, "electronic_permittivity": 3.83, "ionic_permittivity": 4.97, "refractive_index": 1.96, "principal_refractive_indices": [1.748, 1.864, 2.226], "birefringence": 0.478, "reflectance_below_the_gap": 0.105, "electronic_polarisability_Å3_per_formula_unit": 7.57, "static_permittivity_tensor": [[6.55, 0, 0], [0, 11.1, 0], [0, 0, 8.74]], "electronic_permittivity_tensor": [[3.06, 0, 0], [0, 4.95, 0], [0, 0, 3.47]], "born_charges_e": [{"site": "W", "mean": 5.58, "tensor": [[5.19, -0.31, 0.18], [-0.76, 6.23, 0.17], [-0.39, 0.22, 5.31]]}, {"site": "O", "mean": -1.91, "tensor": [[-1.06, 0.56, 0.32], [1.39, -3.29, -1.52], [0.54, -0.91, -1.38]]}, {"site": "F1", "mean": -1.01, "tensor": [[-1.89, 0.16, 0.77], [0.33, -0.52, -0.11], [0.23, -0.02, -0.61]]}, {"site": "F2", "mean": -1.43, "tensor": [[-1.46, -0.53, -1.01], [-0.65, -0.92, -0.59], [-1.42, -0.74, -1.9]]}, {"site": "F3", "mean": -1.24, "tensor": [[-0.78, 0.41, -0.46], [0.41, -1.51, 0.68], [-0.44, 0.78, -1.42]]}], "infrared_active_frequencies_cm-1": [90, 103, 105, 111, 122, 133, 146, 147, 172, 178, 191, 193, 198, 218, 219, 228, 232, 247, 252, 273, 275, 278, 303, 305, 317, 340, 351, 362, 370, 375, 467, 469, 514, 624, 641, 646, 661, 664, 693, 746, 913, 920], "permittivity_that_each_adds": [0.22, 0.16, 0.2, 0.07, 0.06, 0.17, 0.09, 0.06, 0.33, 0.02, 0.0, 0.14, 0.04, 0.37, 0.14, 0.29, 0.08, 0.06, 0.22, 0.0, 0.0, 0.08, 0.11, 0.04, 0.1, 0.04, 0.08, 0.12, 0.03, 0.03, 0.22, 0.36, 0.25, 0.13, 0.17, 0.02, 0.0, 0.01, 0.14, 0.29, 0.02, 0.01], "other_optical_frequencies_cm-1": [38, 73, 106, 133, 155, 209, 229, 241, 262, 282, 338, 467, 639, 674, 748], "highest_polar_longitudinal_frequency_cm-1": 927}, "structure": {"cell": {"a": 5.103, "b": 5.555, "c": 9.226}, "sites": [["W", "4a", 0.1521, 0.1272, 0.1424], ["O", "4a", 0.0152, 0.3785, 0.2418], ["F", "4a", 0.0286, 0.8982, 0.7407], ["F", "4a", 0.1712, 0.6448, 0.4978], ["F", "4a", 0.2394, 0.1052, 0.5097]], "relaxed_in": "r²SCAN+U (U = 3 eV on W)", "starting_structure": "a calculated one from the Materials Project"}, "ground_state": {"method": "r²SCAN+U", "program": "dft", "energy_above_hull_meV_per_atom": 0, "magnetic_order": "antiferromagnetic"}, "notes_on_the_results": {"notes": ["Of the 4.97 that the ions add to the mean permittivity, 0.37 comes from the vibration at 218 cm⁻¹ (kinetic energy 68% F and 31% W). The lowest vibration that adds 0.1 or more is at 90 cm⁻¹ (50% W, 40% F and 10% O), and adds 0.22. The polar vibrations' mean frequency, weighted by what each adds and taken over inverse squares, is 190 cm⁻¹.", "The lowest optical vibration's kinetic energy is 56% W and 37% F, and the highest one's 95% O.", "Where the gap without exact exchange is narrow or closed, as it is here, HSE06's electronic permittivity can be far off.", "For comparison, the crystal was relaxed again and calculated wholly in PBEsol, with a U of 6.2 eV on W. Its volume there is 7.3% larger. Its gap on the k-mesh is then 2.21 eV. That gives a mean electronic permittivity of 3.23 and a static one of 8.25, with the lowest vibration at 24 cm⁻¹. That relaxation, and any run in PBEsol with phonons or Berry phases, count in this record's times, but not in its values."]}, "run_times": {"this_property": ["r²SCAN+U finite-difference Γ-point phonons with their ground state (20 atoms, 90 k-points, spin-polarised): 14 min on 16 vCPUs (AMD EPYC).", "r²SCAN+U single point with Berry-phase polarisation, 31 runs (20 atoms, 224 k-points, spin-polarised): 32 to 65 s each on 16 vCPUs (AMD EPYC), summing to 27 min.", "HSE06 single point (20 atoms, 36 k-points, spin-polarised): 7.3 min on 16 vCPUs (AMD EPYC).", "HSE06 DFPT permittivity and Born charges with their ground state (20 atoms, 36 k-points, further k-points of its own for the field's response, spin-polarised): 17 min on 32 vCPUs (AMD EPYC).", "PBEsol+U single point, 4 runs (20 atoms, spin-polarised): from 10 s (18 k-points, light settings) to 23 s (36 k-points) on 4 vCPUs (AMD EPYC), summing to 64 s.", "PBEsol+U single point (20 atoms, 150 k-points, spin-polarised): 24 s on 16 vCPUs (AMD EPYC).", "PBEsol+U search for the lowest filling of the orbitals, 2 runs (20 atoms, spin-polarised, light settings): 9 s (8 k-points) and 76 s (12 k-points) on 4 vCPUs (AMD EPYC).", "PBEsol+U relaxation, 2 runs (20 atoms, 36 k-points, spin-polarised): 12 s (2 steps) and 35 s (14 steps) on 16 vCPUs (AMD EPYC).", "PBEsol+U single point with band energies, 2 runs (20 atoms, 150 k-points, spin-polarised): 23 s (bands at 29 k-points) and 45 s (bands at 92 k-points) on 16 vCPUs (AMD EPYC).", "PBEsol+U DFPT Γ-point phonons, permittivity and Born charges with their ground state (20 atoms, 75 k-points, further k-points of its own for the field's response, spin-polarised): 3.1 min on 16 vCPUs (AMD EPYC).", "Together these used 23 vCPU-hours."]}}